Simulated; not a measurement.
{"material": "amorphous SiO₂/largely crystalline HfO₂ with an oxide layer of 75% Li and 25% W", "family": "dipole layers between amorphous silica and largely crystalline hafnia", "design": {"dopant": "Li", "codopant": "W", "share": 25}, "added_cations_1e14_per_cm2": {"Li": 5.44, "W": 1.81}, "method": "Learned potentials made this structure. NEP89 quenched the two films, and PET-MAD relaxed them, and then, with every mass set to 25 u, melted the middle of the stack at 5000 K, held it at 3200 K for 4.5 ps, cooled it to 1400 K in 9 ps and then to 100 K, and relaxed it. r²SCAN at 500 eV (PAW, Γ point, dipole correction) then relaxed it for up to 12 steps, towards 0.12 eV/Å. Atoms tagged 0 stayed where the potentials put them, and those tagged 2 moved as one body. The undoped stacks' and crystalline oxides' values were calculated beforehand in the DFT code, with the same PAW files. A threshold shift is the vacuum step of a blank, which is the same stack with a layer of HfO₂, less this stack's.", "check_against_measurements": "This method missed its check: for six elements, differences between mean shifts were 0.32 V off, where 0.25 was allowed and predicting no change gives 0.44. That supports a large change's direction, and not its size. The other quantities are unchecked. No measured shift was compared for Li. No measured shift was compared for W.", "limits": "There is no silicon channel, gate metal or fixed charge, and the layer was put at the interface by hand. The potentials have no explicit long-range electrostatics. PET-MAD's energies favour large dipoles more than r²SCAN's do, so it probably exaggerates differences between layers. The slab's free faces can set its gap. The melt's height is fixed by an assumed volume for each oxide, which the added thickness mostly repeats.", "note": "This is one small glass. Its step scatters from glass to glass by 0.6 to 1.2 V, depending on the layer, so only the mean of many is a prediction. A state's shares are as the DFT code divides it among the atoms, and another division would give other shares.", "zero_of_the_shifts": "The blank only adds HfO₂ to HfO₂, which should shift nothing, yet its vacuum step lies 0.26 ± 0.05 V from that of the stack with no layer, for an unknown cause. So the zero of these shifts is unsure by about that much, and those from the blank were mostly more negative than the measured ones.", "threshold_shift_of_all_cells_V": {"mean": -0.741, "standard_error": 0.079, "cells": 127, "mean_from_the_stack_with_no_layer": -0.474}, "r2SCAN": {"vacuum_step_hafnia_less_silica_eV": -0.431, "slab_gap_eV": 2.188, "highest_filled_state_shares": {"O": 0.95, "Si": 0.0, "Hf": 0.05, "W": 0.0, "Li": 0.0}, "lowest_empty_state_shares": {"O": 0.39, "Si": 0.03, "Hf": 0.0, "W": 0.58, "Li": 0.0}, "threshold_shift_V": -1.394, "largest_force_left_eV_per_angstrom": 0.283, "dopants": {"Li": {"effective_coordination_number": 3.02, "oxygen_bond_angstrom": 1.927, "share_of_its_oxygens_on_Si": 0.33, "share_of_its_oxygens_on_Hf": 0.6}, "W": {"effective_coordination_number": 4.23, "oxygen_bond_angstrom": 1.805, "share_of_its_oxygens_on_Si": 0.56, "share_of_its_oxygens_on_Hf": 0.11}}, "Si_O_Si_bridges": 41, "oxygens_on_one_Si": 14, "O_O_bonds": 0}, "structure_from_the_learned_potentials": {"cell_angstrom": [10.5, 10.5, 28.0], "elements": "O Si O O O O O O Si Si O O O Si O O O Si O O Si O O O Si Si O Si Si Si Si O O O O O O Si Si O Si O Si O O O O O Si Si O O O Si O O O Si O O Si O Si O O Si Si O O O O O Hf O O O Hf O O O O O O O O O Hf O Hf O O O O O O O Hf O O O O O Hf O Hf O O O Hf O Hf Hf Hf O O O Hf O Hf Hf O O O Hf Hf O Hf O Hf O O Hf O O O Hf O Hf Hf Hf O Hf O O W W O O O O O Li Li Li Li O Li O Li O O", "tags": "11000011000111110101000110110001100010001001010111000100100101010110100021211122221122221212212211122111121222221212111121122122212211111212211111111111111111111", "positions_angstrom": [[1.402, 5.609, 10.212], [0.686, 1.346, 9.16], [7.84, 9.416, 5.581], [8.157, 5.403, 7.37], [1.144, 0.239, 5.827], [3.814, 4.537, 5.568], [6.635, 8.942, 10.465], [6.737, 0.886, 9.638], [5.002, 1.686, 6.103], [2.759, 5.348, 6.53], [5.724, 2.92, 5.357], [3.603, 1.415, 11.464], [4.389, 10.057, 9.727], [4.594, 2.74, 11.532], [0.24, 4.134, 12.012], [7.036, 7.916, 14.198], [7.448, 3.324, 8.878], [0.328, 4.372, 10.401], [1.737, 1.59, 7.949], [4.632, 0.958, 14.357], [8.158, 5.497, 5.742], [0.932, 2.723, 5.629], [3.029, 6.828, 5.949], [9.429, 4.871, 9.729], [9.561, 8.138, 11.644], [9.995, 9.21, 8.633], [9.738, 8.496, 10.045], [1.794, 6.982, 11.043], [6.322, 9.556, 6.147], [4.019, 7.942, 6.565], [8.679, 4.283, 8.42], [5.011, 5.79, 10.014], [8.35, 7.068, 12.005], [1.177, 5.092, 6.429], [6.14, 9.698, 7.764], [0.122, 8.522, 5.584], [6.664, 0.164, 12.902], [4.744, 5.787, 8.427], [5.435, 4.437, 5.812], [9.903, 0.354, 8.682], [7.23, 6.694, 13.129], [5.652, 0.36, 5.486], [0.051, 3.935, 6.207], [5.713, 6.41, 12.455], [9.838, 3.474, 7.602], [5.16, 2.927, 10.028], [8.956, 8.503, 7.62], [2.319, 8.398, 10.355], [6.053, 1.373, 13.72], [6.217, 2.288, 9.0], [4.578, 7.365, 8.001], [5.369, 8.294, 5.733], [9.338, 4.465, 5.253], [3.628, 0.664, 15.564], [8.583, 6.984, 5.342], [2.973, 9.179, 6.474], [0.554, 2.817, 9.869], [1.333, 9.26, 6.431], [5.412, 1.902, 7.648], [3.144, 6.625, 11.957], [9.041, 8.372, 5.998], [4.008, 4.228, 11.887], [1.845, 1.586, 6.33], [9.323, 9.48, 12.45], [5.596, 4.886, 7.374], [4.511, 5.743, 11.572], [6.076, 9.894, 9.371], [3.397, 1.702, 5.92], [4.351, 0.889, 17.022], [3.217, 5.222, 8.113], [0.969, 8.95, 7.988], [6.674, 5.241, 5.113], [6.481, 7.663, 22.461], [0.897, 2.836, 18.363], [10.438, 5.925, 22.834], [6.89, 2.134, 14.972], [7.322, 8.541, 16.222], [9.123, 2.319, 19.299], [2.379, 9.421, 22.881], [5.184, 9.412, 22.83], [2.698, 4.166, 21.057], [10.478, 4.176, 20.871], [4.345, 9.337, 19.142], [4.084, 2.328, 19.194], [2.38, 5.915, 22.875], [7.954, 0.666, 21.07], [6.48, 0.664, 22.457], [7.626, 9.417, 22.887], [9.819, 4.108, 18.518], [10.485, 0.668, 20.874], [6.325, 5.701, 18.869], [10.43, 2.428, 22.825], [2.704, 0.666, 21.066], [9.314, 3.175, 14.401], [5.235, 7.658, 20.872], [7.956, 7.671, 21.076], [2.65, 8.178, 14.343], [3.309, 9.432, 12.516], [0.57, 5.395, 17.517], [5.227, 4.162, 20.865], [2.374, 2.42, 22.876], [5.736, 2.573, 12.656], [5.336, 0.615, 18.75], [6.88, 10.131, 17.805], [10.498, 0.803, 18.763], [10.486, 7.682, 20.881], [9.644, 0.854, 17.008], [7.95, 4.172, 21.064], [3.818, 5.915, 21.348], [7.621, 2.417, 22.876], [9.068, 5.921, 21.36], [1.23, 4.169, 22.454], [2.389, 6.041, 17.394], [5.233, 0.659, 20.87], [3.069, 6.627, 15.596], [5.183, 5.908, 22.826], [5.323, 7.383, 18.81], [6.465, 2.288, 18.105], [10.143, 7.603, 18.547], [7.527, 4.03, 15.37], [5.179, 2.416, 22.823], [9.602, 9.441, 19.207], [5.621, 7.696, 16.867], [1.236, 7.671, 22.464], [1.231, 0.67, 22.459], [3.722, 6.273, 19.009], [3.82, 9.416, 21.353], [7.626, 5.914, 22.885], [9.064, 2.421, 21.351], [5.922, 4.576, 16.387], [10.436, 9.429, 22.845], [3.814, 2.416, 21.346], [1.88, 0.458, 18.297], [7.799, 10.25, 15.403], [0.898, 8.543, 14.468], [5.388, 4.044, 18.315], [3.459, 4.194, 17.474], [6.476, 4.165, 22.453], [7.796, 1.2, 16.784], [9.072, 9.421, 21.365], [2.705, 7.668, 21.069], [2.625, 2.253, 17.651], [1.549, 7.804, 17.998], [9.24, 5.928, 19.281], [3.014, 10.138, 10.901], [10.026, 2.621, 12.886], [8.859, 7.728, 17.027], [2.449, 1.749, 15.708], [0.506, 7.355, 11.944], [7.613, 5.383, 13.955], [3.255, 9.596, 15.542], [7.944, 0.264, 11.444], [5.976, 9.107, 12.18], [0.089, 10.031, 13.758], [2.673, 9.342, 17.933], [0.639, 1.324, 13.225], [5.009, 6.163, 15.818], [1.435, 0.408, 10.304], [7.957, 9.635, 13.676], [8.591, 3.654, 16.97], [8.779, 1.963, 11.871]]}, "structure_after_r2SCAN": {"cell_angstrom": [10.5, 10.5, 28.0], "elements": "O Si O O O O O O Si Si O O O Si O O O Si O O Si O O O Si Si O Si Si Si Si O O O O O O Si Si O Si O Si O O O O O Si Si O O O Si O O O Si O O Si O Si O O Si Si O O O O O Hf O O O Hf O O O O O O O O O Hf O Hf O O O O O O O Hf O O O O O Hf O Hf O O O Hf O Hf Hf Hf O O O Hf O Hf Hf O O O Hf Hf O Hf O Hf O O Hf O O O Hf O Hf Hf Hf O Hf O O W W O O O O O Li Li Li Li O Li O Li O O", "tags": "11000011000111110101000110110001100010001001010111000100100101010110100021211122221122221212212211122111121222221212111121122122212211111212211111111111111111111", "positions_angstrom": [[1.42, 5.608, 10.133], [0.678, 1.349, 9.148], [7.84, 9.416, 5.581], [8.157, 5.403, 7.37], [1.144, 0.239, 5.827], [3.814, 4.537, 5.568], [6.803, 8.871, 10.383], [6.777, 0.857, 9.61], [5.002, 1.686, 6.103], [2.759, 5.348, 6.53], [5.724, 2.92, 5.357], [3.555, 1.372, 11.398], [4.473, 9.983, 9.784], [4.58, 2.662, 11.496], [0.272, 4.164, 11.98], [7.062, 7.863, 13.938], [7.448, 3.324, 8.878], [0.351, 4.38, 10.373], [1.737, 1.59, 7.949], [4.669, 0.585, 14.081], [8.158, 5.497, 5.742], [0.932, 2.723, 5.629], [3.029, 6.828, 5.949], [9.445, 4.869, 9.716], [9.695, 8.084, 11.662], [9.995, 9.21, 8.633], [9.847, 8.456, 10.052], [1.902, 6.97, 10.914], [6.322, 9.556, 6.147], [4.019, 7.942, 6.565], [8.679, 4.283, 8.42], [5.053, 5.731, 9.982], [8.541, 6.927, 11.973], [1.177, 5.092, 6.429], [6.14, 9.698, 7.764], [0.122, 8.522, 5.584], [6.839, 0.102, 12.689], [4.744, 5.787, 8.427], [5.435, 4.437, 5.812], [9.903, 0.354, 8.682], [7.339, 6.554, 13.038], [5.652, 0.36, 5.486], [0.051, 3.935, 6.207], [5.83, 6.224, 12.358], [9.838, 3.474, 7.602], [5.164, 2.881, 10.009], [8.956, 8.503, 7.62], [2.406, 8.325, 10.163], [6.083, 1.164, 13.58], [6.238, 2.256, 8.995], [4.578, 7.365, 8.001], [5.369, 8.294, 5.733], [9.338, 4.465, 5.253], [3.665, -0.007, 15.171], [8.583, 6.984, 5.342], [2.973, 9.179, 6.474], [0.593, 2.822, 9.853], [1.333, 9.26, 6.431], [5.412, 1.902, 7.648], [3.223, 6.577, 11.872], [9.041, 8.372, 5.998], [4.001, 4.157, 11.85], [1.845, 1.586, 6.33], [9.472, 9.41, 12.485], [5.596, 4.886, 7.374], [4.572, 5.643, 11.529], [6.124, 9.85, 9.38], [3.397, 1.702, 5.92], [4.289, 0.231, 16.668], [3.217, 5.222, 8.113], [0.969, 8.95, 7.988], [6.674, 5.241, 5.113], [6.32, 6.981, 22.091], [0.847, 2.081, 18.174], [10.276, 5.242, 22.464], [6.839, 1.914, 14.851], [7.224, 8.256, 16.041], [8.938, 1.6, 18.871], [2.218, 8.738, 22.511], [5.023, 8.73, 22.46], [2.536, 3.483, 20.687], [10.317, 3.494, 20.501], [4.201, 8.677, 18.796], [3.868, 1.654, 18.846], [2.219, 5.232, 22.505], [7.792, -0.016, 20.7], [6.318, -0.019, 22.087], [7.464, 8.734, 22.517], [9.813, 3.419, 18.241], [10.323, -0.015, 20.504], [6.234, 5.099, 18.631], [10.268, 1.745, 22.455], [2.542, -0.017, 20.696], [9.192, 3.02, 14.188], [5.073, 6.975, 20.502], [7.795, 6.988, 20.706], [2.373, 7.677, 14.038], [2.988, 9.386, 12.423], [0.488, 4.51, 17.008], [5.066, 3.48, 20.494], [2.212, 1.737, 22.506], [5.706, 2.446, 12.616], [5.201, -0.011, 18.426], [6.872, 9.664, 17.671], [10.418, 0.096, 18.392], [10.325, 6.999, 20.511], [9.618, 0.304, 16.622], [7.789, 3.489, 20.694], [3.657, 5.232, 20.978], [7.46, 1.734, 22.506], [8.907, 5.238, 20.99], [1.069, 3.486, 22.084], [2.245, 5.29, 16.944], [5.072, -0.023, 20.499], [2.868, 6.079, 15.215], [5.022, 5.226, 22.456], [5.204, 6.728, 18.457], [6.242, 1.795, 17.899], [9.99, 6.964, 18.193], [7.431, 3.789, 15.242], [5.017, 1.733, 22.453], [9.468, 8.779, 18.856], [5.608, 7.203, 16.565], [1.074, 6.988, 22.094], [1.069, -0.013, 22.089], [3.654, 5.493, 18.559], [3.658, 8.734, 20.983], [7.464, 5.231, 22.515], [8.902, 1.738, 20.981], [5.755, 4.201, 16.173], [10.274, 8.746, 22.475], [3.653, 1.734, 20.976], [1.772, -0.302, 17.908], [7.501, 10.052, 15.278], [0.805, 8.339, 14.591], [5.15, 3.504, 18.055], [3.278, 3.451, 17.025], [6.314, 3.482, 22.082], [7.775, 0.925, 16.695], [8.911, 8.738, 20.995], [2.543, 6.986, 20.699], [2.499, 1.514, 17.255], [1.402, 6.996, 17.704], [9.182, 5.253, 18.896], [2.981, 10.106, 10.838], [10.028, 2.573, 12.706], [8.731, 7.215, 16.669], [2.332, 0.881, 15.319], [0.718, 7.372, 11.964], [7.632, 5.288, 13.955], [3.555, 8.905, 14.975], [8.082, 0.193, 11.304], [6.254, 8.932, 12.17], [0.228, 10.036, 14.003], [2.512, 8.551, 17.76], [0.65, 1.303, 13.066], [4.899, 5.79, 15.438], [1.401, 0.358, 10.252], [8.052, 9.579, 13.627], [8.447, 3.075, 16.765], [8.875, 1.942, 11.568]]}, "run_times": ["melt and quench of 2 cells with the learned potential PET-MAD, 64 runs (161 atoms): 2,930 to 5,419 s each on 4 vCPUs (AMD EPYC, Intel Xeon).", "r²SCAN relaxation, 127 runs (161 atoms): 95 to 744 s each on 16 vCPUs (AMD EPYC, Intel Xeon).", "HSE06 single point, 4 runs (161 atoms): 447 to 603 s each on 16 vCPUs (AMD EPYC, Intel Xeon)."]}